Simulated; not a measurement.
{"formula": "DyIr2Si2", "space_group": "P4/nmm", "property": "relaxed structure and formation energy", "method": {"name": "r²SCAN", "program": "our DFT code", "known_error": "On compounds of trivalent lanthanides with 4f in the core in our tests, it missed measured volumes by 1.5% and five formation enthalpies by 0.1 eV per atom on average. Its competing phases and elements may have used any of our builds. Put on one zero, their energies agreed within 0.13 meV per atom in nine of ten, but about one magnetic run in fifty ended in another state."}, "notes": ["A learned potential took the relaxation's first steps, and DFT finished it. No distortion of lower symmetry was looked for, except any that an order of spins or orbitals brings, so the crystal may be unstable against one.", "The values with spin–orbit coupling rest on a further run, with no atom moved. All the others leave it out. The coupling's change in the states at the Fermi level is from a coarse mesh of k-points, which in our tests left it up to 0.06 per eV per atom off.", "The hull is built from a list of measured and predicted phases of these elements, in the same method. Most of those were relaxed by a learned potential and then loosely by DFT, which in a few left the potential's cell as it was.", "The states at the Fermi level are averaged over about 0.1 eV.", "A label such as Ir1 counts that element's sites, in the structure's order.", "The formation energy is relative to hcp Dy (taken without spin, though weak 5d moments would lower that metal by about 20 meV per atom in r²SCAN with 4f frozen), fcc Ir and diamond Si.", "A real form can lie above another if it is made at high pressure or temperature. DFT can also misrank two forms, as r²SCAN puts rutile above anatase, and hcp Co above bcc.", "Dy is calculated as trivalent, with its 4f electrons held in the core, so their moment and levels are left out. Its PAW file is pslibrary's, regenerated with an added f projector that was set by agreement with VASP.", "Holding 4f in the core leaves false steps in formation energy from one lanthanide to the next. The energy above the hull mostly cancels these steps. A frozen 4f shell overstates the lanthanides' contraction.", "Its values with spin–orbit coupling are our DFT code's without it, plus the changes that VASP finds in r²SCAN, since our DFT code can't add it with our PAW files that hold 4f electrons in the core."], "values": {"formation_energy_eV_per_atom": -1.156, "energy_above_hull_meV_per_atom": 29, "band_gap_eV": 0.0, "states_at_fermi_level_per_eV_per_atom": 0.43, "unenhanced_sommerfeld_coefficient_mJ_per_K2_per_mol_of_atoms": 1.02, "density_g_per_cm3": 12.13, "volume_Å3_per_atom": 16.51, "magnetic_order_without_4f_moments": "none", "formation_energy_with_spin_orbit_eV_per_atom": -1.149, "band_gap_with_spin_orbit_eV": 0.0, "states_at_fermi_level_with_spin_orbit_per_eV_per_atom": 0.44, "dimensions_of_bonding": 3, "is_polar": false, "nearest_neighbours_Å": {"Ir–Si": 2.35, "Dy–Ir": 3.12}, "neighbours": {"Dy": "8 Ir (4 at 3.12 and 4 at 3.23 Å) and 8 Si (4 at 3.14 and 4 at 3.16 Å) [1 more Si at 3.77 Å]", "Ir1": "4 Si at 2.42 Å, 4 Ir at 2.90 Å and 4 Dy at 3.23 Å", "Ir2": "5 Si (1 at 2.35 and 4 at 2.41 Å) and 4 Dy at 3.12 Å", "Si1": "4 Ir at 2.41 Å, 4 Si at 2.90 Å and 4 Dy at 3.16 Å", "Si2": "5 Ir (1 at 2.35 and 4 at 2.42 Å) and 4 Dy at 3.14 Å [1 more Dy at 3.77 Å]"}, "lowest_mixture_of_other_formulas": [{"formula": "Dy4Ir7Si6", "space_group": "Im-3m", "share_of_atoms": 0.378, "formation_energy_eV_per_atom": -1.116, "structure_is_by_analogy": true}, {"formula": "Dy2Ir3Si5", "space_group": "Ibam", "share_of_atoms": 0.333, "formation_energy_eV_per_atom": -1.058, "structure_is_by_analogy": true}, {"formula": "Dy4Ir13Si9", "space_group": "Pmmn", "share_of_atoms": 0.289, "formation_energy_eV_per_atom": -1.078, "structure_is_by_analogy": true}], "energy_above_that_mixture_meV_per_atom": -71}, "structure": {"origin_choice": 2, "cell": {"a": 4.105, "c": 9.796}, "sites": [["Dy", "2c", 0.25, 0.25, 0.2541], ["Ir", "2a", 0.75, 0.25, 0], ["Ir", "2c", 0.25, 0.25, 0.629], ["Si", "2b", 0.75, 0.25, 0.5], ["Si", "2c", 0.25, 0.25, 0.8694]], "relaxed_in": "r²SCAN", "before_relaxation": {"source": "a calculated one from the Materials Project", "space_group": "P4/nmm", "origin_choice": 2, "cell": {"a": 4.075, "c": 9.717}, "sites": [["Dy", "2c", 0.25, 0.25, 0.2533], ["Ir", "2a", 0.75, 0.25, 0], ["Ir", "2c", 0.25, 0.25, 0.6289], ["Si", "2b", 0.75, 0.25, 0.5], ["Si", "2c", 0.25, 0.25, 0.8692]]}}, "measured": ["The measured Néel temperature is 9.4 K, from the magnetic susceptibility, on a single crystal (Uchima et al., Physica B: Condensed Matter, 2018). The calculation holds the 4f electrons of Dy in the core, and so leaves out their moments."], "notes_on_the_results": {"notes": ["The crystal lies 29 meV per atom above another structure of this formula, one from the Materials Project in space group I4/mmm. That structure has a formation energy of −1.185 eV per atom and 16.3 Å³ per atom, and is listed with 5 atoms in its primitive cell. On its own mesh of k-points, that structure's gap is zero in r²SCAN. The Materials Project or the COD lists a sample in that space group.", "The relaxed crystal is itself among the listed phases, one from the Materials Project, and the Materials Project or the COD lists a sample in its space group.", "No lower state came from starting with parallel spins."]}, "run_times": {"relaxation_and_ground_state": ["The learned potential PET-OMat, first guess at the structure, which DFT may not use (10 atoms): 8 s on 4 vCPUs (AMD EPYC).", "Our DFT code, r²SCAN single point, 5 runs (10 atoms): from 8 s (196 k-points, spin-polarised, light settings) to 10 s (576 k-points) on 4 vCPUs, summing to 46 s.", "Our DFT code, r²SCAN relaxation (10 atoms, 256 k-points, 5 steps): 8 s on 16 vCPUs (Intel Xeon).", "Our DFT code, r²SCAN relaxation (10 atoms, 576 k-points, 4 steps): 40 s on 4 vCPUs (Intel Xeon).", "Our DFT code, r²SCAN single point with band energies (10 atoms, 256 k-points, bands at 148 k-points): 11 s on 4 vCPUs (AMD EPYC 9R45)."]}}